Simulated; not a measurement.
{"formula": "LaAu4Zn2", "space_group": "I4/mmm", "property": "Mössbauer parameters", "of": {"nucleus": "197Au"}, "method": {"name": "r²SCAN", "program": "dft", "known_error": "Those of linear gold(I) were 11 to 38% too small, and those of square-planar gold(III) up to 1.9 mm/s off, most of all where the measured one is near zero."}, "notes": ["Spin–orbit coupling is left out, which can move the gradients at and beside Au. In our tests it moved some heavy elements' by next to nothing, and Bi's in Bi₂Se₃ by over half.", "The line was fitted to shifts from −1.47 to +2.45 mm/s, so one outside that range may be further off."], "structure": {"cell": {"a": 7.039, "c": 5.374}, "sites": [["La", "2a", 0, 0, 0], ["Au", "8h", 0.3019, 0.3019, 0], ["Zn", "4d", 0, 0.5, 0.25]], "relaxed_in": "r²SCAN", "starting_structure": "a calculated one from the Alexandria database"}, "values": {"sites": {"Au": {"isomer_shift_mm_per_s": null, "quadrupole_splitting_mm_per_s": 1.61, "Vzz_1e21_V_per_m2": 14.7, "asymmetry": 0.41, "Vzz_axis": "at right angles to c (towards a neighbouring La)"}}}, "ground_state": {"method": "r²SCAN", "program": "dft", "energy_above_hull_meV_per_atom": 0, "magnetic_order": "none"}, "notes_on_the_results": {"notes": ["The parameters are for atoms at rest. Velocities are for the γ ray of 77.3 keV. The splitting has the sign of eQVzz, for the ground level's tabulated quadrupole moment Q of +547 mb (Stone, IAEA, INDC(NDS)-0833, 2021).", "At Au the isomer shift comes out as +3.56 mm/s.", "By Löwdin's projections in the DFT code, Au's d orbitals hold 9.70 electrons, and dxy + dx²−y² − (dxz + dyz)/2 − dz² is +0.03, with z along the axis of Vzz. These counts move charge from anions to cations, so they compare only between sites with like neighbours, and to about 0.03 electron. A positive imbalance makes Vzz more positive, but uneven p orbitals, which aren't counted, often outweigh it.", "The isomer shift is against a source in Pt, from the density at the nucleus by a straight line that is fitted to the measured shifts of 12 sites. It misses those by nearly a fifth of their range, so the shift isn't given as a value."]}, "run_times": {"this_property": ["r²SCAN single point with electric field gradients (7 atoms, 2,880 k-points): 39 s on 4 vCPUs (Intel Xeon).", "r²SCAN single point with electric field gradients on a coarser k-mesh as a check (7 atoms, 1,536 k-points): 18 s on 4 vCPUs (Intel Xeon).", "r²SCAN single point (7 atoms, 9×9×9 k-mesh): 18 s on 4 vCPUs (AMD EPYC).", "Together these used 5.0 vCPU-minutes."]}}